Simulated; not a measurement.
{"formula": "Cs2AgNbS4", "space_group": "Fddd", "property": "Seebeck coefficient against doping and temperature", "of": {"carriers": "electrons"}, "method": {"name": "Boltzmann equation at a constant relaxation time, on HSE06's bands with spin–orbit coupling, as our own script fitted them to its levels and r²SCAN's", "program": "The DFT code and BoltzTraP2 26.3.1", "known_error": "In our only tests with gaps over 1 eV in r²SCAN, on three oxides and TiCoSb, whose gaps reach 2.2 eV, it fell short of all 14 measured coefficients, typically by a third. Our checks add no k-points between the lines that a note describes, so a value can occasionally be off by several times what they show, above all where many bands cross near an edge, as in a supercell."}, "notes": ["Each mass is that of one parabolic band with as many electrons and the same conductivity or Seebeck coefficient.", "The values without an axis are for grains of all orientations side by side.", "While one sign of carrier conducts, the coefficient depends on how the relaxation time changes with energy, and not on its length. The second set of values has scattering in proportion to the density of states, which in doped crystals missed measurements by more, nearly always falling short, and sometimes had the wrong sign.", "Doping only moves the Fermi level in the static crystal's bands, which is crude at 10²¹ per cm³. Phonon drag and polarons are left out, and whether the crystal can be so doped or so heated isn't calculated.", "The remaining notes are on the crystal's structure and ground state.", "r²SCAN+rVV10 puts Cu's and Ag's filled d levels too high, so such a compound's gap is typically 0.6 to 1.1 eV too narrow, and can close."], "caution": "Some of these results are doubtful; see the notes after them.", "values": {"net_doping_per_cm3": [1e+18, 1e+19, 1e+20, 1e+21], "seebeck_coefficient_microvolt_per_K": {"300 K": [-685, -487, -290, -107], "600 K": [-754, -556, -357, -163], "900 K": [-791, -592, -394, -197]}, "seebeck_coefficient_with_scattering_by_density_of_states_microvolt_per_K": {"300 K": [-653, -455, -256, -53], "600 K": [-709, -510, -312, -115], "900 K": [-756, -558, -360, -167]}, "seebeck_coefficient_by_axis_microvolt_per_K": {"a": {"300 K": [-681, -483, -286, -102], "600 K": [-747, -549, -351, -156], "900 K": [-783, -585, -387, -190]}, "b": {"300 K": [-722, -524, -326, -135], "600 K": [-784, -585, -386, -188], "900 K": [-814, -616, -417, -218]}, "c": {"300 K": [-661, -462, -263, -80], "600 K": [-728, -530, -332, -141], "900 K": [-771, -572, -374, -179]}}, "conductivity_over_relaxation_time_1e18_per_ohm_m_s": {"300 K": [0.0081, 0.081, 0.82, 7.9], "600 K": [0.0065, 0.065, 0.65, 5.8], "900 K": [0.0049, 0.049, 0.49, 4.4]}, "conductivity_over_relaxation_time_by_axis_1e18_per_ohm_m_s": {"a": {"300 K": [0.014, 0.14, 1.4, 14], "600 K": [0.011, 0.11, 1.1, 9.6], "900 K": [0.0081, 0.081, 0.8, 7.1]}, "b": {"300 K": [0.0049, 0.049, 0.51, 6.3], "600 K": [0.0052, 0.052, 0.52, 5.1], "900 K": [0.0045, 0.045, 0.44, 4.2]}, "c": {"300 K": [0.005, 0.05, 0.49, 3.8], "600 K": [0.0033, 0.032, 0.32, 2.6], "900 K": [0.0022, 0.022, 0.22, 1.9]}}, "fermi_level_above_the_conduction_band_bottom_eV": {"300 K": [-0.15, -0.09, -0.02, 0.07], "600 K": [-0.35, -0.23, -0.11, 0.03], "900 K": [-0.57, -0.39, -0.21, -0.02]}, "conductivity_mass_in_electron_masses": {"300 K": [3.5, 3.5, 3.5, 3.6], "600 K": [4.3, 4.3, 4.4, 4.9], "900 K": [5.7, 5.7, 5.8, 6.4]}, "seebeck_mass_in_electron_masses": {"300 K": [4.4, 4.4, 4.4, 3.9], "600 K": [3.8, 3.8, 3.7, 3.5], "900 K": [3.3, 3.3, 3.3, 3.1]}, "highest_power_factor_over_relaxation_time_1e10_W_per_m_K2_s": {"300 K": 10, "600 K": 16, "900 K": 17}, "doping_at_that_power_factor_per_cm3": {"300 K": 5e+20, "600 K": 8e+20, "900 K": 1e+21}, "seebeck_coefficient_at_that_power_factor_microvolt_per_K": {"300 K": -154, "600 K": -185, "900 K": -197}, "gap_of_these_bands_eV": 3.17}, "structure": {"origin_choice": 2, "cell": {"a": 5.934, "b": 14.034, "c": 24.375}, "sites": [["Cs", "16g", 0.125, 0.125, 0.4453], ["Ag", "8a", 0.125, 0.125, 0.125], ["Nb", "8b", 0.125, 0.125, 0.625], ["S", "32h", 0.0924, 0.2786, 0.9297]], "relaxed_in": "r²SCAN+rVV10", "starting_structure": "a measured one from the Crystallography Open Database"}, "ground_state": {"method": "r²SCAN+rVV10", "program": "dft", "energy_above_hull_meV_per_atom": 0, "magnetic_order": "none"}, "notes_on_the_results": {"notes": ["The bands are r²SCAN's, corrected by a fit to HSE06's own levels at 36 k-points. Near the edges the fit misses a point that is left out of it by about 4 meV, on average.", "The bands have a gap of 3.17 eV, against a gap of 2.51 eV in r²SCAN with spin–orbit coupling.", "The sums count the calculated bands' states within 1.2 eV of the band edges, with BoltzTraP2's limit on the Fermi function's argument (fd._FD_XMAX) set to 60. For the second set, our script finds the mean squared velocity at each energy in bins of 0.005 meV, on up to eight randomly shifted k-meshes.", "BoltzTraP2 interpolated the bands from 509 k-points that symmetry leaves distinct, and misses further points near the edges by about 1 meV. The crystal's lattice planes lie up to 12.2 Å apart, so each k-point near a band edge was put on a line of 16 across the zone, at right angles to those planes. As a check, the sums were repeated with lines of half as many, and with a Fourier series that is smoother from one line to the next, each time with other random shifts. That changes the given tables of Seebeck coefficients and conductivities by 3% or less, with a coefficient's size taken as at least 86 μV/K and at most 500.", "The highest power factor is sought among the dopings of 10¹⁷ to 10²¹ per cm³ that give the coefficient the carriers' own sign, and leave the Fermi level within 0.5 eV of the gap. At 900 K it is still rising at one of those limits."]}, "run_times": {"this_property": ["r²SCAN single point, 2 runs (16 atoms): 16 s (20 k-points) and 28 s (80 k-points) on 4 vCPUs (AMD EPYC).", "r²SCAN single point with band energies, 3 runs (16 atoms, 20 k-points): from 11 s (bands at 29 k-points) to 14 s (bands at 40 k-points) on 16 vCPUs (AMD EPYC), summing to 38 s.", "r²SCAN single point with band energies (16 atoms, 20 k-points, bands at 15 k-points): 21 s on 4 vCPUs (AMD EPYC).", "r²SCAN+SOC single point with band energies, 7 runs (16 atoms, 20 k-points): from 18 s (bands at 6 k-points) to 95 s (bands at 54 k-points) on 16 vCPUs, summing to 4.8 min.", "Gaussian-process model of a hybrid's correction to the bands, 3 runs: 1 to 2 s each on 4 vCPUs (AMD EPYC), summing to 5 s.", "HSE06+SOC single point with band energies, 3 runs (16 atoms, 12 k-points, light settings): from 2.3 min (bands at 9 k-points) to 4.5 min (bands at 12 k-points) on 32 vCPUs (Intel Xeon), summing to 9.6 min.", "r²SCAN+SOC single point with band energies, 4 runs (16 atoms, 20 k-points, bands at 95 k-points): 80 s to 5.2 min each on 16 vCPUs (Intel Xeon), summing to 12 min.", "BoltzTraP2, band interpolation and Boltzmann transport, 3 runs (16 atoms, 17 bands): from 15 s to 26 s (both of those: 509 irreducible k-points) on 4 vCPUs (AMD EPYC), summing to 61 s.", "Together these used 10 vCPU-hours."]}}